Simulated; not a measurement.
{"formula": "LaAlGeO5", "space_group": "C2/c", "property": "spin–orbit splittings at the band edges", "method": {"name": "r²SCAN with spin–orbit coupling", "program": "dft", "known_error": "In our tests on 11 semiconductors with no atom heavier than tellurium, r²SCAN's split-off energies were typically 5% under the measured ones (in Carrier and Wei, arXiv:cond-mat/0403409), while its gaps are usually too narrow, and its spin splittings have had only one test against measurement (Sakano et al., arXiv:1205.3005)."}, "notes": ["The bands, and so the gap, were made self-consistent with spin–orbit coupling, with no atom moved.", "The crystal has an inversion, which with time reversal keeps every level twofold, so no band's spins are split.", "Coordinates of k are in the reciprocal axes of the conventional cell.", "The remaining notes are on the crystal's structure and ground state.", "The gap in r²SCAN is typically 20 to 30% too narrow, by our tests."], "structure": {"cell": {"a": 6.677, "b": 8.913, "c": 6.894, "beta": 110.81}, "sites": [["La", "4e", 0, 0.3269, 0.25], ["Al", "4a", 0, 0, 0], ["Ge", "4e", 0, 0.6869, 0.25], ["O", "4e", 0, 0.0649, 0.25], ["O", "8f", 0.1052, 0.1992, 0.602], ["O", "8f", 0.1866, 0.4305, 0.9308]], "relaxed_in": "r²SCAN", "starting_structure": "a calculated one from the Alexandria database"}, "values": {"r²SCAN_gap_without_the_coupling_eV": 4.42, "r²SCAN_gap_with_the_coupling_eV": 4.42, "valence_top_at": "near k = (0.25, 0, −0.15)", "conduction_bottom_at": "Γ", "valence_spin_splitting_meV": 0, "valence_spin_splitting_coefficient_α_eV_Å": 0, "conduction_spin_splitting_meV": 0, "conduction_spin_splitting_coefficient_α_eV_Å": 0}, "ground_state": {"method": "r²SCAN", "program": "dft", "energy_above_hull_meV_per_atom": 28, "magnetic_order": "none"}, "notes_on_the_results": {"notes": ["Without the coupling, neither edge is a threefold level that lies clear of the other bands, so no split-off energy is given."]}, "run_times": {"this_property": ["r²SCAN+SOC single point with band energies (16 atoms, 48 k-points, with a search for the band edges over many further k-points): 16 s on 16 vCPUs (AMD EPYC)."]}}